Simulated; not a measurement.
{"formula": "Ba6ZnRu2O12", "space_group": "C2/m", "property": "lattice thermal conductivity", "of": {"temperature_K": 600}, "method": {"name": "the phonons' Boltzmann equation with three-phonon, four-phonon and isotope scattering but none by spins, and wave-like tunnelling between branches, on forces from r²SCAN", "program": "The DFT code, phono3py 4.13 and FourPhonon 1.3, with our own scripts for the force constants", "known_error": "In our test of r²SCAN near 300 K on 7 crystals with such strongly damped phonons, it was typically a factor of 1.4 from the measured value, and mostly too low. None of those was a metal or a magnet, or held hydrogen."}, "notes": ["The crystal is taken as perfectly ordered, and any mixing of its elements on one kind of site, as in a solid solution, would usually lower the conductivity, and greatly if their masses differ widely.", "The conductivity is a mean over directions, for the perfect lattice as it is at 0 K, whether or not that survives to this temperature.", "The force constants were fitted to the forces in 70 randomly displaced supercells, with Born charges found by perturbation theory with PBEsol+U, on the crystal as relaxed in that, with a U of 3.5 eV on Ru.", "The forces are those of the antiferromagnetic state that was calculated, at 0 K. Heat that the spins carry is left out, and so is their scattering of phonons. That scattering would lower the lattice's part, above all where the spins are disordered. In our test at 300 K, MnF₂, MnO and MnTe, and NiO and Fe₂O₃ with a U, came out at 0.7 to 1.4 times their measured conductivities, but Cr₂O₃ at 3.4 times.", "The strongest bonds set the cubic forces' share, which says little of a loosely held atom.", "The carriers' medians are weighted by the heat that each mode carries, and that of the free path needn't be the product of the other two. These medians follow whichever modes still carry the heat, so more scattering can raise them.", "Branches are counted from the lowest at each wavevector.", "The phonons' mesh has 294 wavevectors, and a listed mode's share of the heat is that of all its equivalent wavevectors together. The modes nearest Γ also stand for the longer waves that the mesh misses, so their shares, and those of the lowest frequencies, depend on the mesh.", "Tunnelling between branches is in the conductivity, and is left out of the shares of the heat and of the medians.", "This cell is nearly made up of copies of a smaller one, whose branches it folds together, so tunnelling's share isn't settled. In our test, on structures that a learned potential relaxed and with its forces, practically pure MgO, Si and AlN in cells of 16 to 64 atoms got 11 to 25% less conductivity than in their own cells, and up to 22% of it counted as tunnelling, against under 1%.", "An element's sites are numbered in the order in which the structure lists them.", "The heat capacity and the diffusivity too are the vibrations' alone.", "Wavevectors q are in the reciprocal axes of the conventional cell.", "The remaining notes are on the crystal's structure and ground state.", "r²SCAN can choose the wrong magnetic order, or give one to a crystal that really has none."], "caution": "Some of these results are doubtful; see the notes after them.", "structure": {"cell": {"a": 17.32, "b": 5.772, "c": 7.17, "beta": 113.69}, "sites": [["Ba", "4i", 0.1146, 0, 0.7084], ["Ba", "4i", 0.2102, 0, 0.2874], ["Ba", "4i", 0.4523, 0, 0.7168], ["Zn", "2a", 0, 0, 0], ["Ru", "4i", 0.3319, 0, 0.0011], ["O", "4e", 0.25, 0.25, 0], ["O", "4i", 0.0513, 0, 0.3056], ["O", "4i", 0.2804, 0, 0.6978], ["O", "4i", 0.3807, 0, 0.304], ["O", "8j", 0.0904, 0.2678, 0.9992]], "relaxed_in": "r²SCAN", "starting_structure": "a guess, made by putting other elements into another crystal's structure, and relaxing or resizing it with learned potentials"}, "values": {"conductivity_W_per_m_K": 2.0, "conductivity_by_axis_W_per_m_K": {"a": 1.9, "b": 2.1, "c": 2.0}, "isotopically_pure_conductivity_W_per_m_K": 2.0, "conductivity_in_100_nm_grains_W_per_m_K": 1.6, "conductivity_by_axis_within_one_100_nm_grain_W_per_m_K": {"a": 1.6, "b": 1.8, "c": 1.5}, "frequency_below_which_heat_is_carried_in_100_nm_grains_cm-1": {"50%": 54, "90%": 226}, "percent_of_heat_by_the_lowest_three_branches_in_100_nm_grains": 69, "lattice_thermal_diffusivity_mm2_per_s": 0.78, "isochoric_heat_capacity_MJ_per_m3_K": 2.53, "heat_carriers": {"median_free_path_nm": 20, "median_speed_km_per_s": 2.5, "median_lifetime_ps": 6.0, "percent_of_heat_capacity_that_carries_half_the_heat": 0.53}, "frequency_below_which_heat_is_carried_cm-1": {"50%": 48, "90%": 156}, "percent_of_heat_by_frequency_cm-1": {"0 to 50": 52, "50 to 100": 31, "100 to 150": 7, "150 to 200": 1, "200 to 250": 2, "250 to 300": 1, "300 to 350": 0, "350 to 400": 1, "over 400": 4}, "percent_of_heat_by_branch": {"1": 26, "2": 25, "3": 25, "4": 2, "5": 1, "6": 1, "7 to 63": 20}, "modes_that_carry_the_most_heat": [{"branch": 1, "at": "q = (0, 0, 1/7)", "equivalent_wavevectors": 2, "frequency_cm-1": 18, "speed_km_per_s": 2.4, "lifetime_ps": 66, "percent_of_heat": 3.6}, {"branch": 3, "at": "q = (1/3, 0, −1/7)", "equivalent_wavevectors": 2, "frequency_cm-1": 38, "speed_km_per_s": 4.8, "lifetime_ps": 15, "percent_of_heat": 3.2}, {"branch": 3, "at": "q = (0, 1/7, 1/7)", "equivalent_wavevectors": 4, "frequency_cm-1": 54, "speed_km_per_s": 4.6, "lifetime_ps": 8.2, "percent_of_heat": 3.1}, {"branch": 2, "at": "q = (0, 0, 1/7)", "equivalent_wavevectors": 2, "frequency_cm-1": 18, "speed_km_per_s": 2.4, "lifetime_ps": 56, "percent_of_heat": 3.1}, {"branch": 3, "at": "q = (0, 0, 1/7)", "equivalent_wavevectors": 2, "frequency_cm-1": 38, "speed_km_per_s": 5.1, "lifetime_ps": 12, "percent_of_heat": 3.0}, {"branch": 3, "at": "q = (0, 1/7, 0)", "equivalent_wavevectors": 2, "frequency_cm-1": 41, "speed_km_per_s": 4.7, "lifetime_ps": 11, "percent_of_heat": 2.9}, {"branch": 3, "at": "q = (1/3, 0, 0)", "equivalent_wavevectors": 2, "frequency_cm-1": 35, "speed_km_per_s": 4.8, "lifetime_ps": 13, "percent_of_heat": 2.8}, {"branch": 1, "at": "q = (0, 1/7, 0)", "equivalent_wavevectors": 2, "frequency_cm-1": 21, "speed_km_per_s": 2.6, "lifetime_ps": 32, "percent_of_heat": 2.6}], "heat_capacity_weighted_anharmonic_linewidth_percent_of_frequency": 5.3, "cubic_forces_at_classical_thermal_displacements_percent_of_harmonic": 24, "four_phonon_percent_of_heat_carrying_phonons_scattering": 13, "tunnelling_percent_of_conductivity": null}, "ground_state": {"method": "r²SCAN", "program": "dft", "energy_above_hull_meV_per_atom": 0, "magnetic_order": "antiferromagnetic"}, "notes_on_the_results": {"notes": ["The conductivity would be 13% higher without four-phonon scattering, and unchanged in the relaxation-time approximation.", "Our own correction for the longest sound waves, which phono3py's mesh samples poorly, gives 13% of the conductivity.", "The grains' walls are taken to scatter every phonon. The conductivity in grains includes 0.45 W/(m K) of tunnelling, which was calculated again with the walls' scattering added to the modes' widths. The values by axis within one grain include tunnelling.", "Tunnelling isn't calculated again for the mean values without four-phonon scattering and with one isotope of each element, but is held at 0.45 W/(m K).", "By the fitted force constants, the lowest optical mode at Γ is 86 cm⁻¹, moving the atoms mostly along b, with 97% of its kinetic energy on Ba (80% on Ba3 and 14% on Ba2); and the lowest mode of the waves that double the cell, at the zone-boundary point q = (1, 0, 0), is 48 cm⁻¹, moving the atoms mostly along c, with 66% of its kinetic energy on Ba (40% on Ba2 and 18% on Ba1), 19% on Ru and 15% on O. A mode can be low because its atoms are heavy, so these shares needn't show which atom is held most loosely.", "At 600 K its phonons are strongly damped. Heat then also shifts their frequencies, which is left out, and can change the value by a third or more.", "A separate calculation of its harmonic spectrum, by frozen waves, found no imaginary mode at its own wavevectors.", "The remaining notes are on the crystal's structure and ground state.", "Without a U, the gap in r²SCAN of a compound with moments on an open d shell can be several times too narrow.", "The ground state leaves out spin–orbit coupling, which is strong on Ru, and can change or remove the moments, and with them the order and any gap."]}, "run_times": {"this_property": ["Drawing of randomly displaced supercells: 3 s on 4 vCPUs (AMD EPYC).", "r²SCAN single point, 74 runs (spin-polarised): from 16 s (63 atoms, 2×2×2 k-mesh) to 1.7 min (105 atoms, 12 k-points) on 16 vCPUs (AMD EPYC), summing to 49 min.", "PBEsol+U single point (21 atoms, 32 k-points, spin-polarised): 30 s on 4 vCPUs (AMD EPYC).", "PBEsol+U single point (21 atoms, 128 k-points, spin-polarised): 17 s on 16 vCPUs (AMD EPYC).", "PBEsol+U relaxation (21 atoms, 32 k-points, spin-polarised, 7 steps): 23 s on 16 vCPUs (AMD EPYC).", "PBEsol+U single point with band energies, 2 runs (21 atoms, 128 k-points, spin-polarised): 25 s (bands at 32 k-points) and 43 s (bands at 66 k-points) on 16 vCPUs (AMD EPYC).", "PBEsol+U DFPT permittivity and Born charges with their ground state (21 atoms, 72 k-points, further k-points of its own for the field's response, spin-polarised): 2.2 min on 16 vCPUs (AMD EPYC).", "phono3py and FourPhonon, phonon Boltzmann transport with three-phonon scattering and randomly sampled four-phonon processes, after a fit of force constants to given forces (21 atoms, 294 three-phonon q-points): 9.4 min on 16 vCPUs (AMD EPYC).", "Together these used 17 vCPU-hours."]}}